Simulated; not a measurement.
{"formula": "RbCdTiCl6", "space_group": "Cc", "property": "magnetic ground state among collinear orders", "method": {"name": "r²SCAN+U+rVV10 (U = 1.4 eV on Ti)", "program": "dft", "known_error": "On oxides and halides with a U in our tests, it told rightly whether a magnet has a net moment or is an antiferromagnet in 158 of 184, missed measured ordered moments by 0.3 μB on average, and gave an order to 10 of 11 that really have none. Its competing phases and elements may have used any of our builds. Put on one zero, their energies agreed within 0.13 meV per atom in nine of ten, but about one magnetic run in fifty ended in another state."}, "notes": ["The moments are spins alone, and a site's is that within a sphere whose radius is about 0.4 of its atom's shortest bond.", "In our tests on five chlorides and bromides, the gap in r²SCAN with a U was up to 1.5 eV too narrow.", "A U can give moments to a compound with one d electron that really has none, as it does the metal SrVO₃, and VO₂, whose ions really pair.", "With a U, an order of the d orbitals can distort a crystal far more than it really does."], "caution": "Some of these results are doubtful; see the notes after them.", "structure": {"cell": {"a": 6.592, "b": 11.523, "c": 14.053, "beta": 90.46}, "sites": [["Rb", "4a", 0, 0.0007, 0], ["Cd", "4a", 0.005, 0.337, 0.7498], ["Ti", "4a", 0.0004, 0.3333, 0.2501], ["Cl", "4a", 0.1237, 0.4889, 0.1458], ["Cl", "4a", 0.1706, 0.1899, 0.1497], ["Cl", "4a", 0.2012, 0.1813, 0.6488], ["Cl", "4a", 0.3022, 0.3184, 0.3501], ["Cl", "4a", 0.3282, 0.3072, 0.8543], ["Cl", "4a", 0.3723, 0.012, 0.8511]], "relaxed_in": "r²SCAN+U+rVV10 (U = 1.4 eV on Ti)", "starting_structure": "a calculated one from the Alexandria database"}, "values": {"magnetic_order": "ferromagnetic", "kind_of_order_is_decided_in_this_method": false, "net_moment_μB_per_formula_unit": 1.0, "magnetisation_T": 0.044, "site_moments_μB": {"Ti": 0.84}, "list_of_orders": [{"order": "spins opposed in all of the Ti–Ti pairs at 6.59 Å, half at 6.64 Å and half at 7.97 Å", "energy_meV_per_magnetic_atom": -0.3}, {"order": "spins opposed in none of the Ti–Ti pairs at 6.59 Å, all at 6.64 Å and half at 7.97 Å", "energy_meV_per_magnetic_atom": -0.3}, {"order": "spins opposed in none of the Ti–Ti pairs at 6.59 Å, all at 6.64 Å and all at 7.97 Å", "energy_meV_per_magnetic_atom": -0.3}, {"order": "spins opposed in none of the Ti–Ti pairs at 6.59 Å, all at 6.64 Å and none at 7.97 Å", "energy_meV_per_magnetic_atom": -0.3}, {"order": "parallel spins", "energy_meV_per_magnetic_atom": 0}]}, "ground_state": {"method": "r²SCAN+U+rVV10", "program": "dft", "energy_above_hull_meV_per_atom": 29}, "notes_on_the_results": {"notes": ["By their coarse meshes of k-points, the list's energies can be several meV off.", "The lowest orders that were compared lie within 1 meV per magnetic atom of each other, so in this method the crystal would order only below about 10 K, if at all, unless other pairs of spins couple more strongly.", "The crystal's structure is within 0.1 Å of space group C2/c.", "The crystal's relaxation began in space group P-31c with 18 atoms in the primitive cell, and didn't keep that symmetry.", "The magnetic order is undecided, since the lowest states are too close to rank with confidence. One of them has opposed spins and no net moment, and the values are for another.", "No state is clearly lower than this one, of those found from 11 collinear starts. The list's distances and energies, per Ti, are from rougher runs with fewer k-points, on the structure relaxed from parallel spins. With the full k-points, and relaxed only where that promised a gain, the best other state lies 0.3 meV per Ti lower. That is so slight that parallel spins are shown by convention. The gap depends on the order: in r²SCAN+U+rVV10 and on the same k-points, another state, with opposed spins and no net moment, has a gap that is 0.12 eV wider. The list leaves out further states, from −0.1 up.", "The electrons with a U may settle in several states, and this is the lowest that a search found in this cell. The orbitals with a U have less symmetry than the starting structure, and the atoms were free to follow."]}}